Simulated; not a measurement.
{"formula": "Na3Cd2NpSe6", "space_group": "C2/m", "property": "Bader charges", "method": {"name": "r²SCAN+rVV10, with Bader's analysis of the density", "program": "our DFT code", "known_error": "In our tests on over 100 crystals, our DFT code's and VASP's mean charges of an element differed by 0.01 e in the median, and by about 0.3 e at most, in perchlorates, where our DFT code's match a calculation with all the electrons."}, "notes": ["A Bader charge is not an oxidation state: in a salt it's usually smaller, and in an alloy it also counts how the atoms share the space.", "Our own script averages the atoms' charges, and gives any maximum of the density on a bond between two like atoms of a non-metal or metalloid to those atoms.", "The values leave out spin–orbit coupling.", "The remaining notes are on the crystal's structure and ground state.", "A partly filled 5f shell has several states in r²SCAN, and a calculation can end in one that is up to 0.1 eV per atom above the lowest, with another gap and another ranking of the magnetic orders.", "The ground state's moments on neptunium are the spins alone, without the orbital moments that spin–orbit coupling brings. The real moments on neptunium, and their order, may be quite different, or they may vanish.", "r²SCAN puts the filled 5f levels of neptunium too high and the empty ones too low, so the real gap may be much wider than r²SCAN's.", "r²SCAN+rVV10 can choose the wrong magnetic order, or give one to a crystal that really has none."], "values": {"mean_charges_e": {"Na": 0.85, "Cd": 0.91, "Np": 1.92, "Se": -1.05}, "mean_basin_volumes_Å3": {"Na": 9.4, "Cd": 17.7, "Np": 19.4, "Se": 34.4}}, "structure": {"cell": {"a": 6.928, "b": 12.014, "c": 7.327, "beta": 108.36}, "sites": [["Na", "2a", 0, 0, 0], ["Na", "4g", 0, 0.3308, 0], ["Cd", "4h", 0, 0.1667, 0.5], ["Np", "2d", 0, 0.5, 0.5], ["Se", "4i", 0.2516, 0, 0.7313], ["Se", "8j", 0.2406, 0.3369, 0.7321]], "relaxed_in": "r²SCAN+rVV10", "starting_structure": "a calculated one from the Alexandria database"}, "ground_state": {"method": "r²SCAN+rVV10", "program": "our DFT code", "energy_above_hull_meV_per_atom": 52, "magnetic_order": "antiferromagnetic"}, "run_times": {"this_property": ["Our DFT code, r²SCAN+rVV10 single point with Bader charges (24 atoms, 80 k-points, spin-polarised): 2.4 min on 16 vCPUs (Intel Xeon)."]}}